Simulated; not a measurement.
{"formula": "Na3Li3Fe2F12", "space_group": "Ia-3d", "property": "effective masses", "method": {"name": "r²SCAN+U without spin–orbit coupling or phonons, as the bare bands' conductivity masses, averaged over each edge's carriers at 300 K", "program": "The DFT code and BoltzTraP2 26.3.1"}, "notes": ["The distance to the next band is the least at one k-point, among the states within 0.1 eV of the edge.", "The masses are averaged over magnetic domains.", "The moments are held in their order, which a real crystal may have lost at 300 K. Another order, even of nearly the same energy, can halve or double a heavy mass.", "Values are capped at 50 mₑ. A heavier mass is only rough, and the interpolation's noise can make it far too light.", "These masses can depend strongly on the U, and with the same U two codes differed by a quarter in one of our tests. Real carriers in such a crystal may hop as small polarons, which are left out.", "The remaining notes are on the crystal's structure and ground state.", "In our tests on five chlorides and bromides, the gap in r²SCAN with a U was up to 1.5 eV too narrow. We have tested no fluoride, whose gap may be several eV too narrow.", "r²SCAN+U can choose the wrong magnetic order, or give one to a crystal that really has none."], "caution": "Some of these results are doubtful; see the notes after them.", "values": {"electron_mass_mₑ": "over 50", "electron_density_of_states_mass_mₑ": 46, "effective_density_of_conduction_states_at_300_K_per_cm3": 7.9e+21, "conduction_bottom_at": "Γ", "distance_to_the_next_conduction_band_of_its_spin_eV": 0.0, "hole_mass_mₑ": 35, "hole_density_of_states_mass_mₑ": 27, "effective_density_of_valence_states_at_300_K_per_cm3": 3.5e+21, "valence_top_at": "N", "distance_to_the_next_valence_band_of_its_spin_eV": 0.0}, "structure": {"cell": {"a": 12.309}, "sites": [["Na", "24c", 0.125, 0, 0.25], ["Li", "24d", 0.375, 0, 0.25], ["Fe", "16a", 0, 0, 0], ["F", "96h", 0.0303, 0.0505, 0.6464]], "relaxed_in": "r²SCAN+U (U = 2.5 eV on Fe)", "starting_structure": "a measured one from the Crystallography Open Database"}, "ground_state": {"method": "r²SCAN+U", "program": "dft", "energy_above_hull_meV_per_atom": 0, "magnetic_order": "antiferromagnetic", "kind_of_order_is_decided_in_this_method": false}, "notes_on_the_results": {"notes": ["Electrons, whose edge lies at Γ: 990 mₑ in all directions. Their density-of-states mass, with all bands and valleys, is 46.2 mₑ. At the edge's own wavevector, the next band of its spin lies 0.02 eV higher. Among the states within 0.1 eV of the edge, that vertical distance falls to zero.", "The valence band comes within 0.02 eV of its top at Γ too.", "The remaining notes are on the crystal's structure and ground state.", "The magnetic order is undecided, since the lowest states are too close to rank with confidence.", "The gap depends on the order: in r²SCAN+U and on the same k-points, another state, with a net moment of 2.5 μB per formula unit, has a gap that is 0.09 eV narrower."], "on_the_method": {"known_error": "We have no test on magnets or on bands as narrow as its electrons' and holes', whose masses depend strongly on the functional and the U, and whose real carriers often hop as small polarons."}}, "run_times": {"this_property": ["r²SCAN+U single point with band energies, 9 runs (80 atoms, 4×4×4 k-mesh, spin-polarised): from 43 s (bands at 14 k-points) to 4.7 min (bands at 104 k-points) on 16 vCPUs (AMD EPYC), summing to 28 min.", "BoltzTraP2, band interpolation and Boltzmann transport (80 atoms, 40 bands, 88 irreducible k-points): 9 s on 4 vCPUs (AMD EPYC).", "Together these used 7.6 vCPU-hours."]}}